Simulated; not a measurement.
{"formula": "LaY2Pd2", "space_group": "P4/mbm", "property": "orbital make-up of the electronic states", "method": {"name": "r²SCAN, with Löwdin's projections of the states", "program": "our DFT code", "known_error": "In our tests on 61 crystals, our DFT code and VASP agreed within 0.05 eV on a centre and 1 point on a share nine times in ten, but another choice of orbitals often changes a share by 10 to 60% of itself, and typically moves a centre by 0.1 eV, or by 0.3 for an early metal's d and 0.7 for a metal's p."}, "notes": ["Our DFT code projects the states on free atoms' orbitals, made orthogonal by Löwdin's method, and our own script averages over energy, so counts and shares are approximate.", "A shell's centre is the mean energy of the middle 80% of its filled states, over all its element's atoms, and its marks are the means around their 10% and 90% points. Its count includes its share of the bonds, so a formally empty shell has one too.", "Energies are from the Fermi level, and states are counted down to −12 eV, or −17 for La 5d and Y 4d. A shell may have gaps between its marks, so its centre is a mean and needn't be a level. Weight in a distant band can pull a mark far out, and the centre too.", "Densities of states are of both spins, and are converged to about 5%, except beside narrow peaks and in dips. Those at the Fermi level are averaged over about 0.1 eV, so beside a steep edge they take in its tail.", "The rest of the states lies in shells that aren't named, such as most elements' outer s, or in no orbital, as between the atoms. Most metals' empty p shells aren't projected on, so their neighbours' counts and shares take in part of that weight.", "The d shells of La and Y are wide enough to take in part of the neighbours' states, so their weight in the filled states and at the Fermi level can be too high.", "The f shell of La is empty in the free atom, so its count is mixed in from other states, and its weight in the filled states and at the Fermi level depends much on the projection."], "values": {"filled_shells": {"La 5d": {"electrons_per_atom": 2.5, "centre_eV": -1.68, "lower_mark_eV": -3.9, "upper_mark_eV": -0.2}, "La 4f": {"electrons_per_atom": 0.1, "centre_eV": -1.84, "lower_mark_eV": -3.7, "upper_mark_eV": -0.1}, "Y 4d": {"electrons_per_atom": 1.8, "centre_eV": -2.01, "lower_mark_eV": -4.0, "upper_mark_eV": -0.2}, "Pd 4d": {"electrons_per_atom": 9.3, "centre_eV": -3.48, "lower_mark_eV": -4.1, "upper_mark_eV": -2.7}}, "states_at_the_fermi_level_per_eV_per_atom": 1.14, "mean_states_per_eV_per_atom_in_ranges_from_the_fermi_level": {"−1.5 to 0 eV": 0.57, "−0.3 to 0 eV": 0.7, "0 to 0.3 eV": 1.31, "0 to 1.5 eV": 1.29}, "shares_at_the_fermi_level_percent": {"Y 4d": 42, "La 5d": 31, "Pd 4d": 6, "La 4f": 3, "the rest": 18}, "states_at_the_fermi_level_per_eV_per_atom_of_its_element": {"La 5d": 1.79, "La 4f": 0.17, "Y 4d": 1.19, "Pd 4d": 0.16}}, "structure": {"cell": {"a": 7.884, "c": 4.02}, "sites": [["La", "2a", 0, 0, 0], ["Y", "4h", 0.1598, 0.6598, 0.5], ["Pd", "4g", 0.3703, 0.8703, 0]], "relaxed_in": "r²SCAN", "starting_structure": "a calculated one from the Alexandria database"}, "ground_state": {"method": "r²SCAN", "program": "our DFT code", "energy_above_hull_meV_per_atom": 82, "magnetic_order": "none"}, "notes_on_the_results": {"notes": ["Within 1.5 eV of the Fermi level the density of states, per eV and atom and averaged over about 0.1 eV, is highest (1.62) at +1.30 eV. Within 1.5 eV of the Fermi level it is lowest (0.42) at −1.30 eV."]}, "run_times": {"this_property": ["Our DFT code, r²SCAN single point with density of states (10 atoms, 225 k-points, 1,296-point k-mesh for the density of states): 21 s on 16 vCPUs (AMD EPYC)."]}}